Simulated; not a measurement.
{"formula": "Mg2PdSi", "space_group": "R3m", "property": "band gap", "method": {"name": "HSE06, without phonons or spin–orbit coupling", "program": "dft", "known_error": "In our tests HSE06 closed several narrow gaps, of up to 0.3 eV, and an optical one of 0.75 eV. A zero can also be false where the real crystal has a lower symmetry."}, "caution": "The crystal's structure or ground state is in some doubt; see the notes after the results.", "structure": {"cell": {"a": 4.279, "c": 13.334}, "sites": [["Mg", "3a", 0, 0, 0], ["Mg", "3a", 0, 0, 0.2125], ["Pd", "3a", 0, 0, 0.4238], ["Si", "3a", 0, 0, 0.7812]], "relaxed_in": "r²SCAN", "starting_structure": "a calculated one from the Alexandria database"}, "values": {"band_gap_eV": 0.0}, "ground_state": {"method": "r²SCAN", "program": "dft", "energy_above_hull_meV_per_atom": 51, "band_gap_eV": 0.0, "magnetic_order": "none"}, "notes_on_the_results": {"notes": ["The remaining notes are on the crystal's structure and ground state.", "Another structure of this formula, one built by analogy with a form of Mg₂PtSi, in space group P6_3/mmc, lies 12 meV per atom below the crystal."]}, "run_times": {"this_property": ["HSE06 single point with band energies (4 atoms, 200 k-points, bands at 4 k-points): 17 s on 16 vCPUs (Intel Xeon)."]}}